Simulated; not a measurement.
{"formula": "Sr3SnSe4", "space_group": "Pmm2", "property": "spontaneous polarisation and its reversal", "method": {"name": "r²SCAN+rVV10, by the Berry phase along a path from a relaxed non-polar structure, at 0 K", "program": "The DFT code, with our own scripts for that structure, the path, the branch and the barrier", "known_error": "In our tests on 22 ferroelectric phases, the polarisation at 0 K was typically 28% from the one measured at finite temperature and usually too high, by half or more in all five with barriers under 5 meV per atom. At worst it was 6.6 times the measured one in SrBi₂Ta₂O₉ and 3.5 times in Sn₂P₂S₆, or 1.9 and 2.3 times other published values, which we took up only after seeing those misses. No measurement tests the barrier or the field."}, "notes": ["The polarisation is the change from the reference, a non-polar structure halfway to the reversed crystal, on the one branch that the Berry phase follows over 5 points of a path from there to the crystal, which are interpolated and not relaxed. It is the charge that this route carries, and one that moves other atoms, or turns whole molecules, can give another size or the opposite sign.", "The reference was relaxed with its symmetry held, and is given with its own axes, origin and order of sites.", "The shifts of the crystal's sites run from the reference to the crystal, and are measured from the mean of the Se atoms.", "The reference is the top of the path. Another route could be easier.", "The ideal field comes from the path's steepest slope of the energy against the polarisation, with the whole crystal turning over at once. Real crystals switch at far lower fields, by moving the walls between domains, if they don't break down first.", "References were sought only in the crystal's primitive cell. An antipolar order that needs a larger cell wasn't tried, and could lie far lower, even below the crystal.", "Where a cation has a lone pair, as Pb, Bi and Sn can, r²SCAN can greatly overstate the polar distortion, as it did in PbTiO₃ and Sn₂P₂S₆.", "The values leave out spin–orbit coupling."], "caution": "Some of these results are doubtful; see the notes after them.", "structure": {"cell": {"a": 4.365, "b": 12.399, "c": 4.412}, "sites": [["Sr", "1a", 0, 0, 0], ["Sr", "2h", 0.5, 0.2528, 0.4968], ["Sn", "1b", 0, 0.5, 0.014], ["Se", "1c", 0.5, 0, 0.4998], ["Se", "1d", 0.5, 0.5, 0.4311], ["Se", "2g", 0, 0.2526, 0.9985]], "relaxed_in": "r²SCAN+rVV10", "starting_structure": "a calculated one from the Open Quantum Materials Database"}, "values": {"spontaneous_polarisation_μC_per_cm2": 11.4, "switching_barrier_upper_bound_meV_per_atom": 3.6, "polar_well_depth_upper_bound_meV_per_atom": 3.6, "ideal_switching_field_upper_bound_MV_per_cm": 2.8, "its_components_along_the_axes_μC_per_cm2": {"c": 11.4}, "quanta_between_branches_μC_per_cm2": {"c": 29.6}, "shifts_along_the_polarisation_Å": {"Sr1": 0.08, "Sr2": 0.07, "Sn": 0.14, "Se1": 0.08, "Se2": -0.22, "Se3": 0.07}, "reference_band_gap_eV": 0.77, "reference_energy_above_the_crystal_meV_per_atom": 3.6, "reference_structure": {"space_group": "P4/mmm", "cell": {"a": 4.371, "c": 12.399}, "sites": [["Sr", "1a", 0, 0, 0], ["Sr", "2h", 0.5, 0.5, 0.2531], ["Sn", "1b", 0, 0, 0.5], ["Se", "1c", 0.5, 0.5, 0], ["Se", "1d", 0.5, 0.5, 0.5], ["Se", "2g", 0, 0, 0.2532]]}}, "ground_state": {"method": "r²SCAN+rVV10", "program": "dft", "energy_above_hull_meV_per_atom": 20, "magnetic_order": "none"}, "notes_on_the_results": {"notes": ["The path has a gap at every point that was calculated.", "The search went on to far references, which take a large shear, or a shift of over 1.2 Å for some atom or 0.56 Å as a root mean square, but any that DFT was given couldn't be relaxed, or changed too far as it relaxed.", "The remaining notes are on the crystal's structure and ground state.", "At its size, the gap in r²SCAN+rVV10 is typically 20 to 40% too narrow, by our tests, and can be under half the real one."]}, "run_times": {"this_property": ["r²SCAN+rVV10 relaxation, 5 runs (8 atoms): from 10 s (80 k-points, 5 steps) to 49 s (432 k-points, 6 steps) on 16 vCPUs (AMD EPYC), summing to 2.3 min.", "r²SCAN+rVV10 single point with band energies, 2 runs (8 atoms, 100 k-points): 14 s (bands at 16 k-points) and 18 s (bands at 69 k-points) on 4 vCPUs (AMD EPYC).", "r²SCAN+rVV10 single point with Berry-phase polarisation, 5 runs (8 atoms, 324 k-points): 18 to 34 s each on 4 vCPUs (AMD EPYC), summing to 2.4 min.", "Together these used 48 vCPU-minutes."]}}